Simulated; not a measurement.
{"material": "amorphous La₂Hf₂O₇", "defect": "Y in place of La", "method": "These results are calculated by density functional theory, in the hybrid HSE06 unless a key names another functional. The film is modelled by 6 periodic cells, with no surface, which were chosen from 8 for a low energy and a wide gap. First the learned potential PET-MAD-S 1.6 quenched them from the melt at about 80 K/ps, with springs to keep hot anions from pairing. r²SCAN then aged each by keeping whichever of over 100 local disturbances lowered it, and r²SCAN+rVV10 relaxed it to zero stress. Plain r²SCAN then relaxed its atoms once more. Each site is a random La atom of a cell. The film only relaxes about the defect, and isn't melted or annealed with it, so an impurity that was there during growth may be bonded otherwise. Our plane-wave PAW DFT code relaxed each charge at fixed volume and spin, first in r²SCAN (500 eV) from distorted starts and from the neighbouring charges' structures, and then in HSE06 (450 eV) from the best of those, at Γ. Spin–orbit coupling and zero-point motion are left out. Charged cells have Kumagai and Oba's correction, and vertical levels that of Gake et al., both in our own code, with the film's dielectric constants from perturbation theory in r²SCAN, at Γ in one to three of its cells.", "known_error": "In our tests, mostly on vacancies, H and main-group guests in oxides and nitrides, a site's thermodynamic level in HSE06 moved by 0.05 eV in VASP at the same structures (root mean square), by 0.2 in a cell four times as large, and by 0.2 with 60% more starts, which moved a mean of six sites by 0.1. Most hardly moved, and a few by 1 eV or more. Those starts moved HSE06's vertical levels by 0.4 eV, and formation energies in both HSE06 and r²SCAN by 0.2, apart from two sites in Si₃N₄. Where we compared them, HSE06's gaps of such cells lay from about 1.5 eV under measured ones (SiO₂ and AlN) to about 1 over (Nb₂O₅), so whether a level near an edge is in a real film's gap isn't settled.", "check_against_measurements": "In HSE06, eleven vertical levels in amorphous oxides were 0.9 eV from measured absorption, photoemission and detrapping energies (root mean square), which misses our bar of 0.6, though an absorption also has the attraction that these leave out. The error in a change was 1.2 eV, against 2.1 for predicting none. HSE06's thermodynamic levels in two silicate glasses failed against redox potentials in melts: under 80% of pairs were in order, and changes were worse than predicting none. A melt compensates each charge and these cells don't, and the errors follow the defect's charge, by about 1 eV for each unit.", "definitions": "A level is the Fermi level at which two relaxed charges are equal in energy, whatever barrier lies between them. A vertical level keeps the atoms of its first charge, and has no attraction between electron and hole. Each method's edges are its own highest filled and lowest empty levels of the same cell with nothing added. They can be tail states, and they and the film's own traps can lie on the miscoordinated atoms that a fast quench leaves. U is the level at which a charge gains an electron less that at which it loses one. It is given only at sites where every carrier is on or beside the defect, and the spin on the Y changes in both steps with no bond between anions made or broken, so its mean needn't be the difference of the mean levels. A carrier counts as spread if under about half of it lies in a sphere of 15 atoms' volume. So small a cell can't hold a shallow, hydrogen-like state. A state with no unpaired electron is spin-restricted. Each method has its own state of each charge, which is the lowest that it found, except that one with a spread carrier has to be 0.7 eV lower to count, and one with a carrier trapped elsewhere 0.5 eV. Charges that weren't tried can be lower, as the film itself can trap further carriers. A bond is any contact within 0.45 Å of the covalent radii's sum that no third atom bridges at over 80°. Formation energies have the Fermi level at the method's own valence edge, and exchange atoms with hcp Y and double hcp La. They leave out what the glass itself gained, where undoing the defect shows a gain. If the Y held all the change, its formal valence would be the charge plus 3. An atom's spin or share is that in its Voronoi cell.", "charges_tried": ["+1", "0", "−1"], "site": "6 of 6", "place_angstrom": [2.38, 4.13, 2.82], "bonds_of_the_La_that_was_there_in_r2scan": "O at 2.33, O at 2.42, O at 2.44, O at 2.47, O at 2.57, O at 2.61, O at 2.79, O at 2.91 Å", "the_host_cells_atoms_by_number_of_bonds_in_r2scan": {"Hf": {"5": 4, "6": 14, "7": 2}, "La": {"6": 4, "7": 9, "8": 5, "9": 2}, "O": {"2": 1, "3": 21, "4": 42, "5": 6}}, "structure_before_relaxing_made_from_the_r2scan_host": {"lattice_angstrom": [[11.973, 0.012, -0.016], [0.012, 11.508, 0.212], [-0.016, 0.212, 11.864]], "positions_angstrom": {"Hf1": [10.9, 8.78, 0.99], "Hf2": [3.92, 0.86, 1.84], "Hf3": [9.45, 5.46, 1.8], "Hf4": [9.27, 10.2, 3.89], "Hf5": [8.65, 1.18, 5.83], "Hf6": [4.25, 6.59, 11.87], "Hf7": [7.17, 8.14, 1.82], "Hf8": [6.09, 4.37, 1.38], "Hf9": [9.15, 7.22, 5.05], "Hf10": [11.03, 8.84, 9.64], "Hf11": [0.16, 7.12, 3.67], "Hf12": [0.61, 10.91, 2.6], "Hf13": [4.72, 2.57, 11.09], "Hf14": [8.32, 10.14, 11.08], "Hf15": [2.32, 0.95, 8.49], "Hf16": [7.51, 0.7, 1.78], "Hf17": [5.43, 7.11, 8.13], "Hf18": [0.5, 5.85, 0.44], "Hf19": [10.63, 4.83, 9.7], "Hf20": [2.55, 6.43, 5.72], "La21": [7.87, 6.75, 10.68], "La22": [3.52, 3.91, 7.59], "La23": [8.17, 9.4, 7.57], "La24": [10.73, 2.1, 3.0], "La25": [4.81, 10.02, 10.86], "La26": [6.11, 0.85, 8.06], "La27": [2.03, 1.14, 5.18], "La28": [5.77, 9.95, 4.69], "La29": [3.11, 8.36, 2.64], "La30": [7.88, 4.62, 7.47], "La31": [3.19, 9.53, 7.08], "La32": [0.95, 2.59, 11.42], "La33": [10.92, 1.36, 8.3], "La34": [1.48, 6.65, 9.14], "La35": [11.65, 9.63, 6.37], "La36": [8.36, 2.73, 11.12], "La37": [5.54, 2.18, 4.71], "La38": [11.76, 4.17, 5.85], "La39": [5.72, 6.07, 4.36], "O40": [1.28, 5.56, 4.44], "O41": [7.33, 2.75, 6.08], "O42": [3.36, 7.13, 7.6], "O43": [3.71, 10.76, 5.29], "O44": [0.57, 4.78, 10.4], "O45": [0.65, 4.05, 1.26], "O46": [6.18, 4.0, 3.33], "O47": [9.81, 8.0, 6.74], "O48": [10.39, 4.13, 7.82], "O49": [10.37, 5.54, 11.78], "O50": [1.6, 6.52, 2.13], "O51": [5.59, 8.24, 2.98], "O52": [10.62, 2.73, 10.26], "O53": [3.95, 7.62, 4.88], "O54": [0.37, 1.1, 1.44], "O55": [0.27, 11.3, 4.45], "O56": [4.21, 1.91, 6.73], "O57": [7.97, 4.56, 0.73], "O58": [7.68, 6.02, 5.65], "O59": [5.67, 0.47, 2.84], "O60": [3.89, 11.07, 8.88], "O61": [7.95, 8.91, 4.85], "O62": [5.5, 5.18, 7.59], "O63": [4.57, 0.56, 11.78], "O64": [6.98, 10.54, 9.57], "O65": [6.76, 0.09, 5.89], "O66": [8.96, 8.67, 9.75], "O67": [10.04, 4.19, 3.05], "O68": [8.24, 6.74, 2.93], "O69": [0.88, 0.83, 9.75], "O70": [9.0, 8.17, 0.66], "O71": [8.63, 1.03, 7.84], "O72": [10.56, 8.61, 4.11], "O73": [3.9, 8.3, 0.52], "O74": [3.51, 2.04, 3.46], "O75": [5.0, 4.6, 11.41], "O76": [1.57, 5.28, 7.17], "O77": [6.25, 2.41, 9.78], "O78": [0.03, 8.04, 11.41], "O79": [7.87, 0.39, 11.73], "O80": [1.45, 2.37, 7.29], "O81": [3.27, 2.47, 9.64], "O82": [7.38, 6.99, 8.41], "O83": [0.79, 8.71, 8.48], "O84": [0.81, 2.84, 4.17], "O85": [2.38, 6.3, 11.37], "O86": [0.66, 8.92, 2.25], "O87": [4.34, 5.53, 1.93], "O88": [7.73, 10.12, 2.48], "O89": [8.55, 4.74, 9.77], "O90": [3.21, 2.45, 0.76], "O91": [10.98, 6.78, 9.23], "O92": [10.46, 10.18, 11.24], "O93": [8.55, 0.73, 3.67], "O94": [9.59, 10.79, 5.82], "O95": [1.53, 11.2, 7.26], "O96": [5.04, 7.38, 10.07], "O97": [10.53, 10.5, 2.21], "O98": [6.37, 6.52, 0.77], "O99": [2.69, 10.86, 2.4], "O100": [8.95, 1.99, 1.43], "O101": [11.03, 6.82, 1.89], "O102": [10.78, 6.1, 4.76], "O103": [10.59, 10.38, 8.38], "O104": [6.18, 2.34, 0.9], "O105": [5.63, 8.85, 7.11], "O106": [10.41, 2.08, 5.74], "O107": [6.72, 9.26, 11.9], "O108": [1.3, 8.08, 5.16], "O109": [3.8, 4.85, 5.26], "Y110": [2.38, 4.13, 2.82]}}, "gap_in_hse06_ev": 5.37, "gap_in_r2scan_ev": 4.3, "levels": [{"charges": "+1/0", "above_valence_edge_in_hse06_ev": 0.94, "below_conduction_edge_in_hse06_ev": 4.42, "above_valence_edge_in_r2scan_ev": 0.24, "notes_on_hse06": ["Here a carrier lies mainly on the film's atoms beyond the defect's first neighbours at charge +1, in a trap that the film has anyway or that the defect made."]}, {"charges": "0/−1", "above_valence_edge_in_hse06_ev": 4.67, "below_conduction_edge_in_hse06_ev": 0.7, "above_valence_edge_in_r2scan_ev": 3.85, "notes_on_hse06": ["Here a carrier lies mainly on the film's atoms beyond the defect's first neighbours at charge −1, in a trap that the film has anyway or that the defect made."]}], "states_in_hse06": [{"charge": "+1", "unpaired_electrons": 1, "carriers": "some trapped elsewhere in the film", "lowest_of_the_charges_tried_at_fermi_levels": "below 0.94 eV", "formation_energy_in_r2scan_ev": -0.18, "correction_included_in_hse06_ev": 0.0, "bonds_of_the_added_Y": "O at 2.16, O at 2.24, O at 2.25, O at 2.29, O at 2.40, O at 2.69 Å", "atoms_with_most_spin": [{"atom": "O50", "spin": 0.8, "from_the_added_atom_angstrom": 3.0, "bonds": "Hf at 2.23, Hf at 2.39, La at 2.47 Å"}, {"atom": "O86", "spin": 0.14, "from_the_added_atom_angstrom": 5.2, "bonds": "Hf at 2.07, Hf at 2.20, Hf at 2.29, La at 2.65 Å"}], "other_minima": [{"uncorrected_energy_over_this_in_hse06_ev": 0.68, "unpaired_electrons": 1, "carriers": "on or beside the defect"}], "unpaired_electrons_tried_in_either_method": [1], "starts": {"HSE06": 3, "r²SCAN": 10}, "largest_force_ev_per_angstrom": 0.008, "relaxed_positions_of_atoms_that_moved_over_0.15_angstrom": {"Hf2": [3.94, 0.93, 1.7], "Hf6": [4.14, 6.66, 11.93], "Hf12": [0.51, 10.97, 2.49], "Hf14": [8.27, 10.29, 10.92], "La22": [3.49, 3.8, 7.42], "La24": [10.62, 2.17, 3.09], "La28": [5.94, 10.11, 4.63], "La29": [3.23, 8.7, 2.84], "La31": [3.27, 9.46, 6.9], "La37": [5.54, 2.36, 4.57], "La39": [5.83, 6.17, 4.41], "O40": [1.37, 5.6, 4.2], "O41": [7.2, 2.66, 6.15], "O43": [3.68, 10.48, 4.93], "O45": [0.99, 4.22, 1.32], "O46": [6.21, 4.16, 3.31], "O49": [10.46, 5.4, 11.84], "O50": [1.7, 6.92, 2.11], "O54": [0.15, 1.2, 1.45], "O56": [4.21, 1.82, 6.46], "O65": [6.87, -0.09, 6.1], "O70": [9.03, 7.72, 0.79], "O71": [8.69, 1.17, 7.9], "O73": [3.96, 8.38, 0.63], "O74": [3.52, 2.15, 3.3], "O77": [6.39, 2.48, 9.8], "O81": [3.54, 2.34, 9.37], "O85": [2.31, 6.48, 11.25], "O87": [4.13, 5.36, 1.85], "O90": [3.17, 2.37, 0.53], "O92": [10.32, 10.09, 11.3], "O95": [1.62, 11.13, 7.14], "O98": [6.24, 6.55, 0.85], "O99": [2.59, 11.04, 2.24], "O100": [8.85, 2.04, 1.53], "O101": [11.16, 6.74, 1.92], "O106": [10.32, 2.16, 5.62], "O107": [6.87, 9.25, 11.84], "O109": [3.81, 4.76, 5.14]}}, {"charge": "0", "unpaired_electrons": 0, "lowest_of_the_charges_tried_at_fermi_levels": "above 0.94 eV and below 4.67 eV", "formation_energy_in_r2scan_ev": 0.06, "bonds_of_the_added_Y": "O at 2.17, O at 2.25, O at 2.31, O at 2.38, O at 2.48, O at 2.55, O at 2.82 Å", "unpaired_electrons_tried_in_either_method": [0], "starts": {"HSE06": 1, "r²SCAN": 8}, "largest_force_ev_per_angstrom": 0.024, "relaxed_positions_of_atoms_that_moved_over_0.15_angstrom": {"O45": [0.86, 4.09, 1.3], "O74": [3.51, 2.2, 3.34], "O81": [3.4, 2.44, 9.5], "O87": [4.24, 5.38, 1.9], "O90": [3.18, 2.37, 0.6]}}, {"charge": "−1", "unpaired_electrons": 1, "carriers": "some trapped elsewhere in the film", "lowest_of_the_charges_tried_at_fermi_levels": "above 4.67 eV", "formation_energy_in_r2scan_ev": 3.91, "correction_included_in_hse06_ev": 0.14, "bonds_of_the_added_Y": "O at 2.17, O at 2.26, O at 2.29, O at 2.38, O at 2.47, O at 2.59, O at 2.86, O at 2.98 Å", "atoms_with_most_spin": [{"atom": "La25", "spin": 0.21, "from_the_added_atom_angstrom": 7.3, "bonds": "O at 2.34, O at 2.35, O at 2.40, O at 2.46, O at 2.59, O at 2.91 Å"}, {"atom": "La31", "spin": 0.2, "from_the_added_atom_angstrom": 7.0, "bonds": "O at 2.29, O at 2.36, O at 2.46, O at 2.52, O at 2.57, O at 2.82 Å"}, {"atom": "Hf17", "spin": 0.12, "from_the_added_atom_angstrom": 6.8, "bonds": "O at 1.99, O at 2.02, O at 2.03, O at 2.05, O at 2.12 Å"}], "other_minima": [{"uncorrected_energy_over_this_in_hse06_ev": 0.11, "unpaired_electrons": 1}], "unpaired_electrons_tried_in_either_method": [1], "starts": {"HSE06": 3, "r²SCAN": 9}, "largest_force_ev_per_angstrom": 0.019, "relaxed_positions_of_atoms_that_moved_over_0.15_angstrom": {"La31": [3.18, 9.56, 7.26], "O45": [0.83, 4.08, 1.31], "O60": [3.93, 11.24, 8.89], "O74": [3.53, 2.17, 3.39], "O87": [4.26, 5.35, 1.96], "O96": [5.26, 7.15, 10.21], "O98": [6.32, 6.47, 0.91]}}]}